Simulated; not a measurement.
{"formula": "La7Ge3", "space_group": "P6_3mc", "property": "altermagnetism and spin splitting", "method": {"name": "r²SCAN", "program": "dft", "known_error": "Its classing of a given order agreed with a second analysis for all 137 antiferromagnets in our tests, and r²SCAN overstated the largest splitting by 40% in the one metal that we set against photoemission (Yang et al., arXiv:2405.12575)."}, "notes": ["The remaining notes are on the crystal's structure and ground state.", "r²SCAN can give a metal moments that are too large, or that the real one lacks, and can choose the wrong order."], "structure": {"cell": {"a": 10.668, "c": 6.53}, "sites": [["La", "2b", "1/3", "2/3", 0], ["La", "6c", 0.1238, 0.8762, 0.1896], ["La", "6c", 0.465, 0.535, 0.4461], ["Ge", "6c", 0.1909, 0.8091, 0.7357]], "relaxed_in": "r²SCAN", "starting_structure": "a calculated one from the Alexandria database"}, "values": {"is_altermagnet": true, "largest_spin_moment_within_a_sphere_μB": 0.3, "wave_type": "g", "mean_splitting_in_the_top_1_eV_of_filled_states_eV": 0.011, "mean_splitting_in_the_bottom_1_eV_of_empty_states_eV": 0.011, "largest_splitting_in_those_filled_states_eV": 0.11, "largest_spin_polarisation_of_a_current_percent": 0, "is_clearly_below_other_sorts_of_order": null, "best_other_order_less_best_altermagnet_meV_per_magnetic_atom": 47}, "ground_state": {"method": "r²SCAN", "program": "dft", "energy_above_hull_meV_per_atom": 0, "magnetic_order": "antiferromagnetic"}, "notes_on_the_results": {"notes": ["In the calculated order, spins are parallel out to 6.53 Å, and opposed in all of the La1–La1 pairs at 6.97 Å. An element's sites are numbered as they come in the structure. The real crystal's pattern can be another.", "It is an altermagnet, of g-wave type. No translation or inversion takes one spin's atoms to the other's, but a sixfold screw rotation does. So the two spins' bands are split, with a sign that changes across four surfaces through Γ. Of the orders that were searched, the best that isn't an altermagnet lies 47 meV per magnetic atom higher. That compares the best order of each sort on the structure and k-points of the search's rougher runs, and so leaves out what each gains by relaxing. An order that alternates from cell to cell is no altermagnet. For each of the 3 distinct ways to double the cell, the one that is most like this order was also run, with no atom moved from this order's own relaxed structure. The lowest of those, which alternates across the (100) planes, lies 77 meV per magnetic atom higher. The energy that is given for the best other order counts the lowest of the doubled cells too.", "The splittings leave out spin–orbit coupling, and are between each band and the same band of the other spin at its k-point. A mean splitting is over a mesh of 251 k-points that is skewed to keep off the planes where symmetry allows no splitting. The largest splitting found in the top 1 eV of the filled states is 0.11 eV, between −0.07 and +0.04 eV from the Fermi level, at a point near k = (0.27, 0, 0.35). Bands are paired in order of energy, which understates a splitting where they cross. By its symmetry, a current is unpolarised in every direction. Here k is in the reciprocal axes of the conventional cell."]}, "run_times": {"this_property": ["r²SCAN single point with band energies (20 atoms, 200 k-points, bands at 125 k-points, spin-polarised): 5.8 min on 16 vCPUs (Intel Xeon).", "r²SCAN single point, 5 runs (spin-polarised): from 2.0 min (20 atoms, 96 k-points) to 4.8 min (40 atoms, 48 k-points) on 16 vCPUs, summing to 18 min.", "Together these used 6.4 vCPU-hours."]}}